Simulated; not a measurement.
{"material": "amorphous SiO₂/largely crystalline HfO₂ with an oxide layer of 75% Tc and 25% Te", "family": "dipole layers between amorphous silica and largely crystalline hafnia", "design": {"dopant": "Te", "codopant": "Tc", "share": 75}, "added_cations_1e14_per_cm2": {"Tc": 5.44, "Te": 1.81}, "method": "Learned potentials made this structure. NEP89 quenched the two films, and PET-MAD relaxed them, and then, with every mass set to 25 u, melted the middle of the stack at 5000 K, held it at 3200 K for 4.5 ps, cooled it to 1400 K in 9 ps and then to 100 K, and relaxed it. r²SCAN at 500 eV (PAW, Γ point, dipole correction) then relaxed it for up to 12 steps, towards 0.12 eV/Å. Atoms tagged 0 stayed where the potentials put them, and those tagged 2 moved as one body. The undoped stacks' and crystalline oxides' values were calculated beforehand in the DFT code, with the same PAW files. A threshold shift is the vacuum step of a blank, which is the same stack with a layer of HfO₂, less this stack's. In trials with Tc alone, no chain of bonds joined the silica to the hafnia in 8 of 11 cells. The shift of such a cell is that of two separate faces with the oxide between them, and not of a bonded gate stack.", "check_against_measurements": "This method missed its check: for six elements, differences between mean shifts were 0.32 V off, where 0.25 was allowed and predicting no change gives 0.44. That supports a large change's direction, and not its size. The other quantities are unchecked. No measured shift was compared for Tc. No measured shift was compared for Te.", "limits": "There is no silicon channel, gate metal or fixed charge, and the layer was put at the interface by hand. The potentials have no explicit long-range electrostatics. PET-MAD's energies favour large dipoles more than r²SCAN's do, so it probably exaggerates differences between layers. The slab's free faces can set its gap. The melt's height is fixed by an assumed volume for each oxide, which the added thickness mostly repeats.", "note": "This is one small glass. Its step scatters from glass to glass by 0.6 to 1.2 V, depending on the layer, so only the mean of many is a prediction. A state's shares are as the DFT code divides it among the atoms, and another division would give other shares.", "zero_of_the_shifts": "The blank only adds HfO₂ to HfO₂, which should shift nothing, yet its vacuum step lies 0.26 ± 0.05 V from that of the stack with no layer, for an unknown cause. So the zero of these shifts is unsure by about that much, and those from the blank were mostly more negative than the measured ones.", "r2SCAN": {"vacuum_step_hafnia_less_silica_eV": -0.748, "slab_gap_eV": 1.977, "highest_filled_state_shares": {"Si": 0.0, "O": 0.95, "Hf": 0.05, "Tc": 0.0, "Te": 0.0}, "lowest_empty_state_shares": {"Si": 0.0, "O": 0.49, "Hf": 0.03, "Tc": 0.48, "Te": 0.0}, "threshold_shift_V": -0.853, "largest_force_left_eV_per_angstrom": 0.384, "dopants": {"Tc": {"effective_coordination_number": 3.85, "oxygen_bond_angstrom": 1.713, "share_of_its_oxygens_on_Si": 0.08, "share_of_its_oxygens_on_Hf": 0.33}, "Te": {"effective_coordination_number": 2.78, "oxygen_bond_angstrom": 1.872, "share_of_its_oxygens_on_Si": 0.4, "share_of_its_oxygens_on_Hf": 0.0}}, "Si_O_Si_bridges": 46, "oxygens_on_one_Si": 4, "O_O_bonds": 0}, "structure_from_the_learned_potentials": {"cell_angstrom": [10.5, 10.5, 32.0], "elements": "Si Si Si Si O Si O O O O O O O O Si O Si O O O O Si Si O Si O Si Si O Si O Si O O Si O O Si Si O Si O O O Si O Si O O O O O O O O Si O O O Si O O O O O O Si O O O Si O O O O Hf Hf Hf O O Hf O Hf O Hf O O Hf O O Hf Hf O O Hf Hf O O Hf Hf O O O O Hf O O Hf O Hf O O Hf O O O O O O O Hf O O O O Hf Hf O O O O O Hf Hf O O O O O O O O Hf Hf O Tc O O O O O Tc O O O O O O Te O O O O O Tc O O O Tc Tc O O Te O O O Tc", "tags": "101101010100101010011001100100000010100100011100110111110010110101011110122222222111122111122121111111221112212121212212111211212211122212122222111111111111111111111111111111111", "positions_angstrom": [[5.158, 9.554, 11.951], [0.029, 0.477, 6.362], [3.136, 2.519, 11.839], [1.304, 1.081, 9.987], [0.359, 4.674, 5.722], [9.151, 2.404, 11.076], [9.82, 3.483, 7.745], [8.313, 1.158, 11.706], [0.684, 6.24, 7.932], [6.772, 9.406, 11.852], [0.181, 1.954, 5.71], [3.672, 9.9, 8.014], [10.193, 7.547, 10.249], [10.15, 7.222, 5.734], [4.275, 4.05, 9.586], [7.643, 7.976, 5.811], [10.287, 6.196, 9.311], [6.54, 6.491, 7.61], [8.519, 3.264, 5.442], [4.684, 10.147, 10.495], [1.414, 8.511, 12.102], [5.299, 6.483, 8.621], [2.772, 0.63, 7.412], [6.926, 0.707, 18.043], [8.166, 10.064, 11.389], [7.267, 3.893, 7.664], [9.726, 9.904, 8.883], [3.76, 0.762, 14.086], [4.418, 3.445, 8.113], [9.18, 8.419, 6.238], [9.658, 9.838, 5.562], [4.358, 3.107, 6.543], [4.987, 6.878, 5.531], [2.139, 1.494, 8.64], [1.91, 4.952, 10.946], [1.559, 10.446, 6.57], [4.197, 8.244, 12.192], [0.732, 6.16, 6.302], [6.57, 6.749, 6.021], [5.28, 8.003, 9.183], [3.713, 6.039, 6.194], [9.44, 8.628, 7.857], [3.912, 6.239, 7.798], [4.352, 2.996, 10.838], [4.118, 9.12, 9.358], [3.772, 4.614, 16.586], [8.556, 4.02, 8.619], [9.779, 0.637, 7.806], [4.883, 10.492, 13.224], [0.414, 5.143, 10.39], [2.232, 6.563, 5.801], [0.062, 2.036, 10.398], [5.342, 5.292, 9.732], [9.421, 9.318, 12.086], [8.285, 3.172, 9.959], [10.382, 8.039, 11.814], [7.074, 5.351, 5.371], [8.817, 5.601, 8.942], [9.382, 3.378, 12.374], [9.993, 3.36, 6.133], [2.767, 4.611, 9.631], [2.363, 1.208, 11.215], [3.708, 4.437, 5.846], [0.612, 10.11, 9.736], [3.584, 1.677, 6.454], [3.631, 2.203, 13.348], [7.146, 3.866, 6.039], [2.539, 6.252, 11.66], [2.843, 8.309, 9.956], [8.4, 9.967, 9.789], [2.77, 7.839, 11.513], [5.812, 2.971, 5.809], [8.668, 9.303, 18.286], [0.751, 6.589, 26.576], [7.754, 6.589, 26.569], [4.254, 10.47, 25.099], [6.003, 2.635, 26.199], [7.753, 10.472, 25.1], [6.003, 4.105, 24.806], [9.506, 6.634, 24.614], [9.502, 2.634, 26.206], [4.198, 5.529, 22.827], [6.041, 7.001, 22.434], [7.709, 0.227, 22.965], [4.296, 9.537, 21.172], [6.004, 6.633, 24.613], [9.504, 4.106, 24.815], [2.024, 7.533, 19.208], [5.987, 3.095, 21.11], [9.623, 8.054, 20.504], [9.422, 6.953, 22.521], [7.754, 5.22, 25.096], [7.749, 3.782, 26.626], [3.055, 0.583, 20.816], [0.754, 5.222, 25.102], [5.3, 6.441, 19.234], [5.163, 2.582, 18.605], [0.618, 8.013, 22.776], [0.672, 4.444, 21.173], [2.331, 7.128, 22.511], [9.451, 0.337, 20.528], [9.385, 5.522, 20.989], [2.5, 1.386, 24.616], [2.502, 9.358, 24.815], [9.362, 1.308, 22.521], [0.758, 0.674, 22.896], [4.389, 0.15, 22.932], [0.751, 10.472, 25.102], [6.005, 1.382, 24.616], [4.271, 4.142, 21.43], [2.5, 6.636, 24.618], [2.858, 9.0, 16.467], [4.253, 5.221, 25.098], [9.81, 3.002, 21.493], [4.255, 6.587, 26.572], [2.333, 3.307, 21.465], [9.502, 9.357, 24.81], [4.254, 3.78, 26.624], [2.599, 8.485, 20.865], [6.004, 9.354, 24.809], [6.056, 1.582, 22.576], [7.757, 5.427, 23.005], [0.805, 5.398, 22.96], [0.753, 1.34, 26.577], [1.762, 6.159, 20.674], [7.864, 4.15, 21.413], [2.503, 2.634, 26.202], [6.186, 3.536, 15.807], [7.752, 9.031, 26.627], [0.75, 9.032, 26.627], [4.035, 5.053, 19.685], [4.311, 2.649, 22.881], [2.637, 1.494, 22.445], [2.502, 7.885, 26.203], [4.254, 9.029, 26.626], [0.753, 3.782, 26.629], [7.743, 7.968, 22.515], [7.753, 1.339, 26.576], [4.252, 8.079, 22.698], [4.252, 1.338, 26.571], [2.503, 4.107, 24.813], [9.503, 1.385, 24.62], [6.004, 7.883, 26.199], [9.502, 7.883, 26.2], [0.885, 9.308, 18.828], [6.444, 1.732, 19.272], [7.766, 2.708, 22.812], [7.834, 2.771, 19.508], [6.315, 5.592, 20.91], [7.997, 8.19, 14.66], [2.041, 3.711, 11.971], [9.777, 9.44, 19.526], [6.628, 3.502, 13.058], [8.453, 4.913, 14.612], [5.986, 0.571, 20.655], [8.384, 2.12, 14.722], [2.329, 0.02, 14.092], [5.569, 8.843, 16.509], [0.459, 0.201, 14.687], [4.262, 10.26, 18.487], [5.337, 5.947, 14.793], [6.191, 5.831, 17.539], [0.663, 3.947, 19.059], [0.651, 4.174, 16.231], [4.264, 9.84, 16.828], [8.939, 4.886, 17.647], [0.741, 6.5, 17.886], [5.593, 8.022, 20.523], [0.115, 4.848, 17.668], [5.361, 4.974, 16.161], [0.334, 8.776, 14.958], [0.654, 0.766, 16.374], [9.541, 7.305, 14.793], [9.957, 6.894, 12.889], [3.763, 7.457, 18.458], [4.292, 0.787, 15.651], [8.151, 3.476, 13.751]]}, "structure_after_r2SCAN": {"cell_angstrom": [10.5, 10.5, 32.0], "elements": "Si Si Si Si O Si O O O O O O O O Si O Si O O O O Si Si O Si O Si Si O Si O Si O O Si O O Si Si O Si O O O Si O Si O O O O O O O O Si O O O Si O O O O O O Si O O O Si O O O O Hf Hf Hf O O Hf O Hf O Hf O O Hf O O Hf Hf O O Hf Hf O O Hf Hf O O O O Hf O O Hf O Hf O O Hf O O O O O O O Hf O O O O Hf Hf O O O O O Hf Hf O O O O O O O O Hf Hf O Tc O O O O O Tc O O O O O O Te O O O O O Tc O O O Tc Tc O O Te O O O Tc", "tags": "101101010100101010011001100100000010100100011100110111110010110101011110122222222111122111122121111111221112212121212212111211212211122212122222111111111111111111111111111111111", "positions_angstrom": [[5.172, 9.568, 11.946], [0.029, 0.477, 6.362], [3.126, 2.524, 11.831], [1.299, 1.08, 9.985], [0.359, 4.674, 5.722], [9.148, 2.405, 11.082], [9.82, 3.483, 7.745], [8.308, 1.161, 11.707], [0.684, 6.24, 7.932], [6.782, 9.4, 11.837], [0.181, 1.954, 5.71], [3.672, 9.9, 8.014], [10.202, 7.553, 10.232], [10.15, 7.222, 5.734], [4.274, 4.054, 9.584], [7.643, 7.976, 5.811], [10.289, 6.194, 9.308], [6.54, 6.491, 7.61], [8.519, 3.264, 5.442], [4.692, 10.152, 10.488], [1.426, 8.54, 12.077], [5.299, 6.483, 8.621], [2.772, 0.63, 7.412], [7.367, 1.317, 17.791], [8.172, 10.07, 11.387], [7.267, 3.893, 7.664], [9.726, 9.904, 8.883], [3.784, 0.776, 14.074], [4.418, 3.445, 8.113], [9.18, 8.419, 6.238], [9.658, 9.838, 5.562], [4.358, 3.107, 6.543], [4.987, 6.878, 5.531], [2.139, 1.494, 8.64], [1.912, 4.966, 10.944], [1.559, 10.446, 6.57], [4.204, 8.265, 12.192], [0.732, 6.16, 6.302], [6.57, 6.749, 6.021], [5.286, 8.005, 9.178], [3.713, 6.039, 6.194], [9.44, 8.628, 7.857], [3.912, 6.239, 7.798], [4.341, 2.994, 10.828], [4.127, 9.122, 9.356], [4.131, 5.245, 16.58], [8.556, 4.02, 8.619], [9.779, 0.637, 7.806], [4.917, 10.529, 13.201], [0.416, 5.146, 10.387], [2.232, 6.563, 5.801], [0.053, 2.03, 10.394], [5.345, 5.293, 9.731], [9.44, 9.332, 12.059], [8.288, 3.182, 9.966], [10.401, 8.057, 11.79], [7.074, 5.351, 5.371], [8.817, 5.601, 8.942], [9.393, 3.37, 12.388], [9.993, 3.36, 6.133], [2.772, 4.63, 9.63], [2.354, 1.21, 11.212], [3.708, 4.437, 5.846], [0.615, 10.107, 9.727], [3.584, 1.677, 6.454], [3.606, 2.207, 13.337], [7.146, 3.866, 6.039], [2.539, 6.266, 11.662], [2.857, 8.307, 9.952], [8.4, 9.977, 9.784], [2.78, 7.852, 11.513], [5.812, 2.971, 5.809], [9.186, 9.875, 18.057], [1.336, 7.05, 26.378], [8.34, 7.05, 26.371], [4.839, 10.931, 24.9], [6.588, 3.096, 26.001], [8.339, 10.933, 24.902], [6.589, 4.566, 24.608], [10.091, 7.095, 24.415], [10.088, 3.095, 26.008], [4.792, 5.968, 22.597], [6.661, 7.472, 22.259], [8.282, 0.716, 22.753], [4.909, 9.986, 20.995], [6.59, 7.094, 24.415], [10.089, 4.567, 24.617], [2.782, 7.88, 18.915], [6.551, 3.663, 20.958], [9.68, 8.502, 20.313], [9.986, 7.432, 22.342], [8.339, 5.681, 24.898], [8.335, 4.243, 26.428], [3.596, 0.975, 20.633], [1.339, 5.683, 24.904], [6.088, 6.997, 19.066], [5.576, 3.138, 18.575], [1.202, 8.465, 22.435], [1.241, 4.907, 20.982], [2.927, 7.558, 22.264], [10.047, 0.764, 20.355], [10.0, 6.006, 20.806], [3.085, 1.847, 24.418], [3.088, 9.819, 24.617], [9.936, 1.776, 22.327], [1.332, 1.132, 22.712], [4.976, 0.624, 22.738], [1.337, 10.933, 24.904], [6.59, 1.843, 24.418], [4.768, 4.59, 21.205], [3.085, 7.098, 24.42], [2.973, 9.158, 16.788], [4.839, 5.682, 24.899], [10.376, 3.464, 21.285], [4.84, 7.048, 26.374], [2.889, 3.726, 21.233], [10.088, 9.818, 24.612], [4.84, 4.241, 26.426], [3.309, 8.82, 20.582], [6.59, 9.816, 24.611], [6.631, 2.097, 22.394], [8.342, 5.894, 22.813], [1.422, 5.851, 22.758], [1.338, 1.801, 26.379], [2.331, 6.565, 20.414], [8.469, 4.632, 21.216], [3.088, 3.095, 26.004], [6.371, 3.772, 15.849], [8.337, 9.492, 26.428], [1.336, 9.493, 26.429], [4.679, 5.797, 19.579], [4.858, 3.123, 22.672], [3.205, 1.926, 22.246], [3.087, 8.346, 26.005], [4.839, 9.49, 26.428], [1.339, 4.243, 26.431], [8.319, 8.455, 22.505], [8.339, 1.8, 26.378], [4.838, 8.53, 22.516], [4.838, 1.799, 26.373], [3.089, 4.568, 24.615], [10.088, 1.846, 24.421], [6.589, 8.344, 26.001], [10.088, 8.344, 26.001], [1.313, 9.425, 18.876], [6.946, 2.294, 19.074], [8.348, 3.185, 22.62], [8.349, 3.325, 19.295], [7.113, 6.173, 20.644], [8.166, 8.371, 14.636], [2.035, 3.721, 11.96], [10.189, 9.821, 19.381], [6.681, 3.362, 13.166], [8.524, 4.956, 14.561], [6.563, 1.113, 20.451], [8.568, 2.163, 14.826], [2.392, -0.042, 14.068], [5.756, 9.096, 16.124], [0.575, 0.164, 14.75], [4.881, 10.656, 18.353], [5.77, 6.134, 14.586], [6.732, 6.225, 17.282], [1.232, 4.276, 18.874], [1.15, 4.371, 16.056], [4.501, 9.945, 16.844], [9.589, 5.428, 17.509], [1.555, 6.745, 17.597], [6.295, 8.57, 20.382], [0.752, 5.176, 17.47], [5.73, 5.332, 16.054], [0.498, 8.74, 15.002], [0.887, 0.716, 16.412], [9.622, 7.366, 14.778], [10.008, 6.927, 12.886], [4.593, 8.082, 18.228], [4.29, 0.851, 15.634], [8.217, 3.461, 13.818]]}, "run_times": ["melt and quench of 2 cells with the learned potential PET-MAD, 64 runs (177 atoms): 2,347 to 5,969 s each on 4 vCPUs (AMD EPYC, Intel Xeon).", "r²SCAN relaxation, 125 runs (177 atoms): 145 to 1,381 s each on 16 vCPUs (AMD EPYC, Intel Xeon).", "HSE06 single point, 3 runs (177 atoms): 746 to 1,164 s each on 16 vCPUs (AMD EPYC)."]}